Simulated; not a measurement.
{"material": "amorphous Si₈₈Zr₁₂ oxynitride with 83% N", "family": "silicate glasses and oxynitrides", "design": {"base": "Si", "second": "Zr", "second_percent": 12, "third": null, "third_percent": 0, "fourth": null, "fourth_percent": 0, "nitrogen": 83}, "nominal_atomic_percent": {"N": 48.61, "O": 9.96, "Si": 36.46, "Zr": 4.97}, "method": "One cell of this glass, which learned potentials quenched from the melt and DFT then relaxed. One cell's values scatter about the glass's. Springs kept the hot anions from pairing. So fast a quench leaves more disorder than a real glass has, and the composition may really crystallise or unmix. VASP then calculated the cells in r²SCAN+rVV10 at one k-point, without spin. A cell counts as relaxed if no force is over 0.15 eV/Å. A learned potential proposes how the ions follow a strain or a field, and directions in which it slides are pinned. That can leave one cell's modulus a fifth too high. The moduli are Voigt's averages, an upper bound. Neighbours are counted within 1.32 times the cation's usual distance to its three nearest anions, and their means are over the cations. The mean bond length averages each kind of bond's median. The formation energy is from the elements' crystals and molecules, whose runs had their own cutoff and k-meshes, with no correction. The electrons' responses are plain r²SCAN's. The spectrum is of independent electrons on a finer mesh, with the empty bands raised by HSE06's shift. Tauc's line is fitted where α is 30,000 to 200,000 per cm, and no gap is given where it ends well below the cells' lowest transitions. The index is at 633 nm, from ε∞ in a finite field, with that spectrum's dispersion.", "check_against_measurements": {"summary": "Against measurements on dense films and bulk glasses of oxides and oxynitrides, this method's mean error, and its root-mean-square error in a change, were: density 1% low and 5% (45 cases); Young's modulus 18% low and 21% (29 cases); index 1% high and 3% (34 cases); dielectric constant κ 3% low and 37% (76 cases); Tauc gap 13% low and 23% (31 cases, and 1 with no value). Over amorphous materials of all sorts, they were 1% high and 2% for 50 bond lengths, and 1% high and 13% for 53 coordination numbers. No formation energy or thermal conductivity was compared.", "properties": {"density": {"bar": "met", "least_change_taken_as_resolved": "12%"}, "Young's modulus": {"bar": "missed, with an error in a change of 21% (23% among films), against a bar of 11% and 64% for predicting no change", "least_change_taken_as_resolved": "26%"}, "refractive index": {"bar": "missed, with an error in a change of 4.1% among films, against a bar of 3.5% and 19% for predicting no change", "least_change_taken_as_resolved": "7%"}, "dielectric constant κ": {"bar": "missed, with an error in a change of 37% (45% among films), against a bar of 15% and 90% for predicting no change", "least_change_taken_as_resolved": "45%"}, "Tauc gap": {"bar": "missed, with an error in a change of 23%, against a bar of 9% and 39% for predicting no change", "least_change_taken_as_resolved": "26%"}, "mean bond length": {"bar": "missed, with an error in a change of 2.7% among films, against a bar of 2% and 22% for predicting no change", "least_change_taken_as_resolved": "4%"}, "mean coordination number": {"bar": "missed, with an error in a change of 13% (15% among films), against a bar of 10% and 69% for predicting no change", "least_change_taken_as_resolved": "17%"}}}, "atoms_in_the_cell": {"N": 50, "O": 9, "Si": 37, "Zr": 5}, "density_g_per_cm3": 3.418, "youngs_modulus_gpa": 221.611, "mean_coordination": 4.214, "mean_bond_length_angstrom": 1.793, "formation_energy_ev_per_atom": -1.403, "bulk_modulus_gpa": 151.367, "shear_modulus_gpa": 88.222, "failures": [], "structure_from_the_learned_potential": {"cubic_cell_side_angstrom": 10.438, "positions_angstrom": {"N": [[4.422, 10.067, 6.713], [1.494, 9.635, 4.307], [9.539, 9.305, 8.753], [7.479, 1.596, 4.867], [5.539, 7.729, 0.976], [0.819, 6.398, 8.578], [7.813, 6.521, 8.595], [10.204, 1.175, 3.516], [7.997, 6.976, 5.694], [8.162, 0.752, 8.103], [9.496, 2.565, 5.857], [3.763, 6.233, 1.818], [4.367, 2.753, 0.038], [5.587, 7.191, 5.892], [7.137, 2.46, 10.304], [4.6, 2.49, 6.037], [5.25, 0.413, 3.489], [9.848, 5.679, 3.938], [2.689, 1.386, 2.906], [1.442, 10.363, 9.892], [3.118, 1.834, 8.436], [6.074, 4.878, 0.623], [2.895, 6.382, 6.789], [1.309, 5.329, 0.745], [9.632, 0.941, 0.526], [7.386, 9.916, 0.017], [3.384, 9.152, 2.222], [5.286, 4.914, 7.649], [6.322, 5.964, 3.226], [3.488, 7.736, 4.459], [2.61, 7.709, 10.297], [5.011, 0.543, 1.022], [9.209, 6.189, 1.551], [10.007, 3.406, 1.71], [0.338, 7.551, 5.948], [1.519, 2.851, 10.018], [7.471, 3.283, 7.643], [5.676, 3.051, 2.787], [4.064, 9.793, 9.353], [6.78, 4.169, 5.307], [6.687, 8.807, 7.85], [9.497, 8.441, 3.631], [1.73, 2.004, 5.289], [5.572, 1.273, 8.492], [9.671, 10.233, 5.854], [6.571, 8.611, 3.756], [3.181, 5.082, 9.238], [7.783, 1.197, 2.237], [4.222, 4.855, 4.999], [1.388, 7.146, 2.737]], "O": [[10.175, 8.495, 0.637], [9.845, 4.482, 9.475], [8.035, 3.895, 3.059], [1.93, 8.745, 7.852], [1.081, 3.748, 7.402], [9.634, 5.243, 6.733], [0.473, 1.282, 7.768], [4.596, 7.459, 8.403], [2.215, 4.379, 3.164]], "Si": [[4.4, 1.295, 7.206], [9.148, 1.152, 4.883], [6.74, 7.127, 4.482], [6.523, 1.564, 3.41], [1.449, 0.889, 3.961], [7.867, 1.027, 0.531], [2.032, 6.153, 9.895], [5.519, 6.141, 1.664], [1.514, 7.333, 7.159], [10.264, 9.911, 10.307], [5.754, 3.218, 0.933], [9.575, 6.342, 5.493], [7.018, 7.255, 7.103], [0.44, 3.899, 0.35], [6.581, 4.336, 3.624], [4.956, 9.068, 8.047], [2.207, 5.696, 2.256], [0.635, 2.516, 6.427], [9.287, 4.776, 2.587], [7.087, 1.959, 8.573], [3.814, 7.837, 1.131], [9.543, 1.744, 2.083], [7.814, 2.987, 5.983], [10.078, 7.119, 2.852], [10.418, 8.945, 4.909], [2.337, 8.407, 3.43], [3.141, 3.36, 9.51], [7.763, 9.657, 8.841], [3.922, 0.4, 2.317], [1.58, 1.419, 9.086], [0.105, 4.908, 8.001], [2.515, 9.129, 9.342], [3.978, 6.481, 5.422], [4.557, 1.008, 9.875], [9.627, 0.125, 7.518], [5.244, 4.067, 6.134], [4.015, 5.972, 8.028]], "Zr": [[3.3, 3.064, 4.246], [4.907, 9.244, 4.837], [6.336, 9.411, 1.858], [9.419, 6.923, 10.041], [6.853, 4.777, 9.025]]}}, "structure_relaxed_by_dft": {"cubic_cell_side_angstrom": 10.436, "positions_angstrom": {"N": [[4.424, 10.064, 6.718], [1.484, 9.629, 4.294], [9.537, 9.299, 8.75], [7.48, 1.608, 4.86], [5.546, 7.74, 0.983], [0.82, 6.394, 8.574], [7.826, 6.527, 8.594], [10.2, 1.181, 3.516], [7.992, 6.966, 5.705], [8.175, 0.767, 8.115], [9.496, 2.556, 5.868], [3.762, 6.235, 1.802], [4.359, 2.728, 0.047], [5.581, 7.2, 5.89], [7.127, 2.463, 10.302], [4.606, 2.488, 6.036], [5.242, 0.417, 3.504], [9.834, 5.67, 3.94], [2.686, 1.38, 2.894], [1.444, 10.362, 9.889], [3.101, 1.851, 8.403], [6.068, 4.88, 0.62], [2.901, 6.38, 6.796], [1.31, 5.317, 0.742], [9.628, 0.939, 0.529], [7.385, 9.914, 0.021], [3.354, 9.152, 2.208], [5.312, 4.926, 7.651], [6.312, 5.971, 3.227], [3.484, 7.737, 4.454], [2.603, 7.707, 10.291], [5.03, 0.53, 1.038], [9.21, 6.194, 1.55], [9.995, 3.405, 1.707], [0.34, 7.544, 5.943], [1.517, 2.845, 10.014], [7.464, 3.289, 7.636], [5.667, 3.049, 2.784], [4.063, 9.794, 9.356], [6.778, 4.168, 5.3], [6.686, 8.815, 7.857], [9.478, 8.434, 3.633], [1.738, 2.0, 5.281], [5.571, 1.273, 8.493], [9.668, 10.227, 5.853], [6.561, 8.625, 3.775], [3.188, 5.071, 9.239], [7.779, 1.197, 2.234], [4.21, 4.854, 5.01], [1.382, 7.13, 2.74]], "O": [[10.168, 8.499, 0.638], [9.84, 4.477, 9.476], [8.017, 3.903, 3.033], [1.932, 8.745, 7.844], [1.081, 3.75, 7.4], [9.633, 5.234, 6.727], [0.475, 1.28, 7.763], [4.6, 7.458, 8.411], [2.23, 4.368, 3.151]], "Si": [[4.392, 1.294, 7.21], [9.145, 1.148, 4.883], [6.74, 7.132, 4.491], [6.517, 1.566, 3.411], [1.447, 0.888, 3.95], [7.865, 1.031, 0.525], [2.033, 6.149, 9.895], [5.513, 6.145, 1.666], [1.518, 7.326, 7.156], [10.264, 9.913, 10.297], [5.75, 3.22, 0.929], [9.569, 6.339, 5.494], [7.022, 7.259, 7.118], [0.438, 3.891, 0.348], [6.568, 4.343, 3.621], [4.958, 9.066, 8.05], [2.209, 5.692, 2.245], [0.646, 2.52, 6.421], [9.281, 4.776, 2.584], [7.085, 1.964, 8.564], [3.816, 7.846, 1.12], [9.535, 1.746, 2.086], [7.819, 2.994, 5.976], [10.07, 7.112, 2.855], [10.412, 8.942, 4.906], [2.326, 8.393, 3.423], [3.142, 3.35, 9.509], [7.76, 9.666, 8.843], [3.924, 0.39, 2.321], [1.584, 1.419, 9.081], [0.103, 4.911, 7.998], [2.513, 9.126, 9.338], [3.976, 6.485, 5.422], [4.581, 0.994, 9.892], [9.625, 0.125, 7.515], [5.247, 4.072, 6.14], [4.028, 5.966, 8.034]], "Zr": [[3.314, 3.059, 4.24], [4.883, 9.251, 4.835], [6.373, 9.408, 1.87], [9.418, 6.928, 10.045], [6.881, 4.773, 9.03]]}}, "run_times": ["melt and quench on the learned potential PET-MAD-S 1.6 (with VASP's single points, to correct its pressure), 6 runs (99 to 101 atoms): 5,322 to 7,425 s each on 4 vCPUs (AMD EPYC).", "r²SCAN+rVV10 relaxation in VASP, 6 runs (99 to 101 atoms): 216 to 394 s each on 16 vCPUs (AMD EPYC, Intel Xeon).", "r²SCAN response to a field in VASP, 4 runs (99 atoms): 859 to 1,287 s each on 16 vCPUs (AMD EPYC, Intel Xeon).", "r²SCAN+rVV10 force constants in VASP, 4 runs (99 atoms): 290 to 582 s each on 16 vCPUs (AMD EPYC, Intel Xeon).", "r²SCAN+rVV10 elastic constants in VASP, 6 runs (99 to 101 atoms): 507 to 1,079 s each on 16 vCPUs (AMD EPYC, Intel Xeon).", "HSE06 levels in VASP, 4 runs (99 atoms): 102 to 142 s each on 16 vCPUs (AMD EPYC).", "r²SCAN optical spectrum in VASP, 4 runs (99 atoms): 390 to 668 s each on 16 vCPUs (AMD EPYC, Intel Xeon)."]}